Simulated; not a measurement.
{"formula": "GeSiO4", "space_group": "P3_121", "property": "point defect", "of": {"defect": "P on Si's site"}, "method": {"name": "r²SCAN supercell at one k-point, searched from several starting structures in PBEsol, corrected for its size, and set against HSE06's band edges", "program": "VASP 6.6.1, with our DFT code for the band edges and the permittivity, and pydefect 0.10.1 for the correction", "known_error": "Twenty donors' levels were 0.15 eV from measured ones on average, but the seven deeper than 0.1 eV were 0.4 off and the worst 1.4; formation energies were 0.5 eV off for Schottky and Frenkel pairs, nearly all in halides, and a like calculation of neutral oxygen vacancies was 0.8 eV off."}, "notes": ["Charges from +1 to −1 were calculated, in a supercell of 72 atoms whose images lie 9.9 Å apart. There, at one mean-value k-point, away from Γ, VASP relaxed ten defect structures with PBEsol, and then, with r²SCAN, the best at each charge that the defect held. A relaxation stops, often at its first step in the second functional, once it is predicted to gain under 4 meV more in the first or 8 meV in the second, and that gain is counted. One that runs out of steps may have up to 50 meV left. The size correction (after Kumagai and Oba) uses a static permittivity of 5.1 to 5.3 by axis.", "The remaining notes are on the crystal's structure and ground state.", "The gap in r²SCAN is typically 20 to 30% too narrow, by our tests."], "caution": "Some of these results are doubtful; see the notes after them.", "structure": {"cell": {"a": 4.95, "c": 11.063}, "sites": [["Ge", "3a", 0.4577, 0, "1/3"], ["Si", "3b", 0.4588, 0, "5/6"], ["O", "6c", 0.1063, 0.7015, 0.2791], ["O", "6c", 0.1254, 0.7195, 0.7867]], "relaxed_in": "r²SCAN", "starting_structure": "an ordered model of a disordered alloy, made by putting other elements into a structure from the Materials Project or the Crystallography Open Database and relaxing it with the learned potential PET-OMat"}, "values": {"host_band_gap_eV": 6.5, "stable_charges": [1, -1], "transition_levels": [{"charges": "+1/-1", "above_valence_band_eV": 5.44, "below_conduction_band_eV": 1.07}], "formation_energy_with_fermi_level_at_valence_band_top_eV": {"+1": -3.66, "0": 1.96, "-1": 7.21}, "formation_energy_with_fermi_level_in_mid_gap_eV": -0.41, "growth_for_these_energies": {"favours_the_defect": "most", "chemical_potentials_from_elements_at_0_K_eV": {"P": -1.4, "Si": -3.61}, "in_equilibrium_with": ["the phases into which the crystal would decompose, in its place", "elemental Ge", "solid GeO₂ from the Materials Project", "solid Ge₃Si₂O(PO₄)₆ from the Materials Project"]}, "capture_of_a_carrier": {"charge_before": -1, "captures": "hole", "zero_phonon_line_eV": 5.25, "relaxation_energy_eV": 2.85, "mean_phonon_energy_meV": 50, "huang_rhys_factor": null, "classical_barrier_to_nonradiative_capture_eV": 0.5, "emission_peak_if_radiative_eV": 2.4, "emission_width_at_300_K_eV": 1.03}}, "ground_state": {"method": "r²SCAN", "program": "our DFT code", "energy_above_hull_meV_per_atom": 41, "magnetic_order": "none"}, "notes_on_the_results": {"notes": ["Aligned by the mean electrostatic potential, HSE06's valence-band top lies 0.86 eV below r²SCAN's, and its conduction-band bottom 0.36 eV above r²SCAN's, whose gap is 5.28 eV with the supercell's settings. Unless it is said below, a deep level stays put while those edges move, so its depth changes by that edge's shift.", "The level (+1/−1) takes more than one electron at once (negative U), and there the charge 0 lies 0.19 eV higher.", "At a charge of +1, it has 4 O at 1.54 Å, where Si had 4 O at 1.62 Å. At a charge of −1, it has 4 O at 1.57 to 1.63 Å, where Si had 4 O at 1.62 Å, and lies 0.3 Å off the site, and one O atom has moved 1.2 Å off its site.", "These energies put the crystal 41 meV per atom above its competing phases of other formulas, so it is taken as level with them, which narrows the chemical potentials' range or fixes them.", "At a charge of −1 the defect can capture a hole from the valence-band top, which frees 5.25 eV. The atoms then move, by 10.9 amu^½ Å in mass-weighted distance, and give 2.85 eV to phonons, so the emission peaks at 2.40 eV. Of that relaxation, 0.33 eV is the correction for the cell's size, mostly for the ions' polarisation beyond it. The motion and its forces are only those within the cell. By the forces that set off that motion, the phonons' mean energy is 50 meV, and so the Huang–Rhys factor is 58. That makes the band 0.89 eV wide at half its height in the cold, and 1.03 eV at 300 K. The two states' parabolas cross 0.50 eV up, which is the classical barrier to capture without light. Any error in HSE06's gap passes into these energies. This capture is at the level (0/−1), 5.25 eV above the valence-band top and 1.26 eV below the conduction-band bottom. That isn't among the levels above, since the state at a charge of 0 misses being stable by 0.19 eV where it comes nearest. In that state, with one unpaired electron and 45% of the atoms' spin on one Ge, it has 4 O at 1.49 to 1.56 Å, where Si had 4 O at 1.62 Å. Stiff modes rule the phonons' mean energy, and far softer ones the atoms' motion, so that Huang–Rhys factor can't be trusted. The hole is taken from its band's edge, though by this method it first traps itself in this crystal, by 0.80 eV, which would lower the zero-phonon line by as much. In our tests in GaN, this method's emission peaks were 0.15 to 0.9 eV too low.", "O₂ is taken as no richer than at 1000 K and 1 bar, and all else is at 0 K. With the Fermi level less than 3.66 eV above the valence-band top its energy is below zero, so it would form until it had pushed the Fermi level back.", "Only the nearest neighbours are listed, so longer bonds may be left out. HSE06 often makes so wide a gap too narrow, by a few tenths of an eV or, in the widest, by over 2 eV, so levels may lie further from one edge or both than is given, and one just inside the true gap may be missed. The edges' error also passes into the formation energies of charged states, and of those with a shallow or localised carrier."]}, "run_times": {"this_property": ["Our DFT code, r²SCAN single point (18 atoms, 50 k-points): 7 s on 4 vCPUs (AMD EPYC).", "Our DFT code, HSE06 single point with band energies (18 atoms, 36 k-points, bands at 1 k-point): 31 s on 16 vCPUs (AMD EPYC).", "Our DFT code, r²SCAN single point with band energies (18 atoms, 108 k-points, bands at 4 k-points): 14 s on 4 vCPUs (AMD EPYC).", "Our DFT code, r²SCAN DFPT Γ-point phonons, permittivity and Born charges with their ground state (18 atoms, 50 k-points, 50-point k-mesh for the density and further k-points of its own for the field's response): 34 s on 16 vCPUs (AMD EPYC).", "pydefect, finite-size charge corrections, 10 runs: 2 s each on 4 vCPUs (AMD EPYC), summing to 20 s.", "Its runs, timed or not, include those on the perfect crystal, and any on an element, but not those behind its hull of competing phases."]}}